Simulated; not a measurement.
{"formula": "V2Mn", "space_group": "I4/mmm", "property": "orbital make-up of the electronic states", "method": {"name": "r²SCAN, with Löwdin's projections of the states", "program": "our DFT code", "known_error": "In our tests on 61 crystals, our DFT code and VASP agreed within 0.05 eV on a centre and 1 point on a share nine times in ten, but another choice of orbitals often changes a share by 10 to 60% of itself, and typically moves a centre by 0.1 eV, or by 0.3 for an early metal's d and 0.7 for a metal's p."}, "notes": ["Our DFT code projects the states on free atoms' orbitals, made orthogonal by Löwdin's method, and our own script averages over energy, so counts and shares are approximate.", "A shell's centre is the mean energy of the middle 80% of its filled states, over all its element's atoms, and its marks are the means around their 10% and 90% points. Its count includes its share of the bonds, so a formally empty shell has one too.", "Energies are from the Fermi level, and states are counted down to −12 eV, or −17 for V 3d. A shell may have gaps between its marks, so its centre is a mean and needn't be a level. Weight in a distant band can pull a mark far out, and the centre too.", "Densities of states are of both spins, and are converged to about 5%, except beside narrow peaks and in dips. Those at the Fermi level are averaged over about 0.1 eV, so beside a steep edge they take in its tail.", "The rest of the states lies in shells that aren't named, such as most elements' outer s, or in no orbital, as between the atoms. Most metals' empty p shells aren't projected on, so their neighbours' counts and shares take in part of that weight.", "The remaining notes are on the crystal's structure and ground state.", "r²SCAN can give a metal moments that are too large, or that the real one lacks, and can choose the wrong order."], "caution": "The crystal's structure or ground state is in some doubt; see the notes after the results.", "structure": {"cell": {"a": 2.896, "c": 8.851}, "sites": [["V", "4e", 0, 0, 0.3388], ["Mn", "2a", 0, 0, 0]], "relaxed_in": "r²SCAN", "starting_structure": "a calculated one from the Open Quantum Materials Database"}, "values": {"filled_shells": {"V 3d": {"electrons_per_atom": 4.0, "centre_eV": -1.79, "lower_mark_eV": -3.5, "upper_mark_eV": -0.5}, "Mn 3d": {"electrons_per_atom": 5.9, "centre_eV": -2.02, "lower_mark_eV": -3.4, "upper_mark_eV": -0.8}}, "states_at_the_fermi_level_per_eV_per_atom": 0.49, "mean_states_per_eV_per_atom_in_ranges_from_the_fermi_level": {"−1.5 to 0 eV": 1.38, "−0.3 to 0 eV": 0.63, "0 to 0.3 eV": 0.45, "0 to 1.5 eV": 0.9}, "shares_at_the_fermi_level_percent": {"V 3d": 63, "Mn 3d": 17, "the rest": 20}, "states_at_the_fermi_level_per_eV_per_atom_of_its_element": {"V 3d": 0.47, "Mn 3d": 0.25}}, "ground_state": {"method": "r²SCAN", "program": "our DFT code", "energy_above_hull_meV_per_atom": 13, "magnetic_order": "antiferromagnetic", "kind_of_order_is_decided_in_this_method": false}, "notes_on_the_results": {"notes": ["Within 1.5 eV of the Fermi level the density of states, per eV and atom and averaged over about 0.1 eV, is highest (2.12) at −1.25 eV. It stays above half of that from −2.33 to −0.38 eV, which reaches beyond those 1.5 eV. Within 1.5 eV of the Fermi level it is lowest (0.41) at +0.70 eV.", "The remaining notes are on the crystal's structure and ground state.", "The magnetic order is undecided, since the lowest states are too close to rank with confidence."]}, "run_times": {"this_property": ["Our DFT code, r²SCAN single point with density of states (6 atoms, 576 k-points, 4,232-point k-mesh for the density of states, spin-polarised): 16 s on 16 vCPUs (AMD EPYC)."]}}